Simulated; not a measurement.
{"formula": "Sr5Sn2", "space_group": "Ibam", "property": "relaxed structure and formation energy", "method": {"name": "r²SCAN", "program": "dft", "known_error": "On alloys and other crystals with few anions or none in our tests, it missed measured formation enthalpies by 0.05 eV per atom and volumes by 1.5% on average. Its competing phases and elements may have used any of our builds. Put on one zero, their energies agreed within 0.13 meV per atom in nine of ten, but about one magnetic run in fifty ended in another state."}, "notes": ["A learned potential took the relaxation's first steps, and DFT finished it. No distortion of lower symmetry was looked for, except any that an order of spins or orbitals brings, so the crystal may be unstable against one.", "The values with spin–orbit coupling rest on a further run, with no atom moved and the spins started along c. All the others leave it out.", "The hull is built from a list of measured and predicted phases of these elements, in the same method. Most of those were relaxed by a learned potential and then loosely by DFT, which in a few left the potential's cell as it was.", "A label such as Sr1 counts that element's sites, in the structure's order.", "The formation energy is relative to fcc Sr (ferromagnetic in r²SCAN, unlike the real metal; the moments lower that metal by about 8 meV per Sr atom) and grey Sn.", "r²SCAN puts grey tin, the reference for Sn, about 0.1 eV per atom too far below white tin, the metal (against the real difference in Mehl et al., arXiv:2010.07168). So a metal's formation energy can be about 0.1 eV too high for each Sn atom, as our fit to measured intermetallics also finds, with a wide scatter. That changes its energy above the hull only where elemental Sn is a competing phase."], "caution": "Some of these results are doubtful; see the notes after them.", "values": {"formation_energy_eV_per_atom": -0.562, "energy_above_hull_meV_per_atom": 84, "cohesive_energy_eV_per_atom": 2.78, "band_gap_eV": 0.0, "states_at_fermi_level_per_eV_per_atom": 0.12, "unenhanced_sommerfeld_coefficient_mJ_per_K2_per_mol_of_atoms": 0.27, "density_g_per_cm3": 4.13, "volume_Å3_per_atom": 38.78, "magnetic_order": "antiferromagnetic", "kind_of_order_is_decided_in_this_method": true, "net_moment_μB_per_formula_unit": 0.0, "formation_energy_with_spin_orbit_eV_per_atom": -0.563, "band_gap_with_spin_orbit_eV": 0.0, "states_at_fermi_level_with_spin_orbit_per_eV_per_atom": 0.12, "dimensions_of_bonding": 3, "is_polar": false, "nearest_neighbours_Å": {"Sr–Sn": 3.43, "Sr–Sr": 3.7}, "neighbours": {"Sr1": "8 Sr (2 at 3.70, 2 at 3.71 and 4 at 3.87 Å) and 4 Sn at 3.76 Å [distorted cuboctahedron]", "Sr2": "4 Sn (2 at 3.50 and 2 at 3.60 Å) and 7 Sr at 3.70 to 4.34 Å", "Sr3": "4 Sn (1 at 3.43, 1 at 3.50 and 2 at 3.83 Å) and 7 Sr at 3.81 to 4.34 Å", "Sn": "10 Sr at 3.43 to 3.83 Å"}, "lowest_mixture_of_other_formulas": [{"formula": "Sr2Sn", "space_group": "Pnma", "share_of_atoms": 0.857, "formation_energy_eV_per_atom": -0.753, "structure_is_from": "the Materials Project"}, {"formula": "Sr", "share_of_atoms": 0.143}], "energy_above_that_mixture_meV_per_atom": 84}, "structure": {"cell": {"a": 8.972, "b": 16.356, "c": 7.4}, "sites": [["Sr", "4a", 0, 0, 0.25], ["Sr", "8g", 0, 0.2267, 0.25], ["Sr", "8j", 0.1515, 0.4182, 0], ["Sn", "8j", 0.2209, 0.6286, 0]], "relaxed_in": "r²SCAN", "before_relaxation": {"source": "a calculated one from the Alexandria database", "space_group": "Ibam", "cell": {"a": 8.581, "b": 16.934, "c": 7.57}, "sites": [["Sr", "4a", 0, 0, 0.25], ["Sr", "8g", 0, 0.2325, 0.25], ["Sr", "8j", 0.1503, 0.4181, 0], ["Sn", "8j", 0.2386, 0.6222, 0]]}}, "notes_on_the_results": {"notes": ["The states at the Fermi level are averaged over about 0.1 eV. Its bands overlap so little that this average may be what gives it most of them, so they and the Sommerfeld coefficient are only rough.", "Another structure of this formula, one from Alexandria in space group C2/c, lies 29 meV per atom below the crystal. That structure has a formation energy of −0.591 eV per atom and 42.5 Å³ per atom, and is listed with 14 atoms in its primitive cell. On its own mesh of k-points, that structure's gap is zero in r²SCAN.", "DFT often gives a metal weak moments that the real one lacks, so this one's may not be real.", "It has no gap, as the valence and conduction bands overlap, by at least 0.09 eV.", "With spin–orbit coupling it has no gap, as the valence and conduction bands overlap by at least 0.10 eV. Without it there is none, as they overlap by at least 0.09 eV. The two overlaps come from different k-points, so a change in them needn't all be the coupling's."]}, "run_times": {"relaxation_and_ground_state": ["The learned potential PET-MAD, first guess at the structure, which DFT may not use (14 atoms): 17 s on 4 vCPUs (AMD EPYC).", "r²SCAN single point, 2 runs (14 atoms): 30 s (16 k-points, spin-polarised) and 51 s (72 k-points, light settings) on 4 vCPUs (Intel Xeon).", "r²SCAN single point, 11 runs (spin-polarised, light settings): from 17 s (14 atoms, 80 k-points) to 1.8 min (28 atoms, 48 k-points) on 16 vCPUs (Intel Xeon), summing to 8.4 min.", "r²SCAN relaxation, 3 runs (spin-polarised): from 26 s (14 atoms, 160 k-points, 2 steps) to 87 s (28 atoms, 80 k-points, 4 steps) on 16 vCPUs (Intel Xeon), summing to 2.7 min.", "r²SCAN single point with band energies, 3 runs (28 atoms, 80 k-points, spin-polarised): from 82 s (bands at 10 k-points) to 3.2 min (bands at 78 k-points) on 16 vCPUs (Intel Xeon), summing to 6.4 min.", "r²SCAN single point with density of states (28 atoms, 16 k-points, 128-point k-mesh for the density of states, spin-polarised): 59 s on 16 vCPUs (Intel Xeon).", "r²SCAN+SOC single point with density of states (28 atoms, 16 k-points, 128-point k-mesh for the density of states): 4.9 min on 16 vCPUs (Intel Xeon).", "r²SCAN+SOC single point with band energies (28 atoms, 16 k-points, bands at 14 k-points): 2.9 min on 16 vCPUs (Intel Xeon).", "Together these used 7.1 vCPU-hours."]}}